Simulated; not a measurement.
{"formula": "Cu2ZnO4", "space_group": "R3m", "property": "orbital make-up of the electronic states", "method": {"name": "r²SCAN, with Löwdin's projections of the states", "program": "our DFT code", "known_error": "In our tests on 61 crystals, our DFT code and VASP agreed within 0.05 eV on a centre and 1 point on a share nine times in ten, but another choice of orbitals often changes a share by 10 to 60% of itself, and typically moves a centre by 0.1 eV, or by 0.3 for an early metal's d and 0.7 for a metal's p."}, "notes": ["Our DFT code projects the states on free atoms' orbitals, made orthogonal by Löwdin's method, and our own script averages over energy, so counts and shares are approximate.", "A shell's centre is the mean energy of the middle 80% of its filled states, over all its element's atoms, and its marks are the means around their 10% and 90% points. Its count includes its share of the bonds, so a formally empty shell has one too.", "What a shell has below the lowest energy that is counted, as in the 2s bands of N, O and F, is left out, so its count can be short.", "In our tests against measurement (in arXiv:1505.05245 and arXiv:2007.11150), r²SCAN put the d states of Zn and Cd 1.6 to 3.2 eV too high.", "Energies are from the Fermi level, and states are counted down to −12 eV, or −17 for Zn 3d. A shell may have gaps between its marks, so its centre is a mean and needn't be a level. Weight in a distant band can pull a mark far out, and the centre too.", "Densities of states are of both spins, and are converged to about 5%, except beside narrow peaks and in dips. Those at the Fermi level are averaged over about 0.1 eV, so beside a steep edge they take in its tail.", "The rest of the states lies in shells that aren't named, such as most elements' outer s, or in no orbital, as between the atoms. Most metals' empty p shells aren't projected on, so their neighbours' counts and shares take in part of that weight.", "The remaining notes are on the crystal's structure and ground state.", "Without a U, r²SCAN can turn an insulating oxide or halide with moments into a metal.", "r²SCAN can give a metal moments that are too large, or that the real one lacks, and can choose the wrong order."], "structure": {"cell": {"a": 5.829, "c": 14.469}, "sites": [["Cu", "3a", 0, 0, 0], ["Cu", "9b", 0.1672, 0.8328, 0.2093], ["Zn", "3a", 0, 0, 0.3772], ["Zn", "3a", 0, 0, 0.7535], ["O", "3a", 0, 0, 0.136], ["O", "3a", 0, 0, 0.6165], ["O", "9b", 0.1544, 0.8456, 0.4664], ["O", "9b", 0.1773, 0.8227, 0.9539]], "relaxed_in": "r²SCAN", "starting_structure": "a calculated one from the Materials Project"}, "values": {"filled_shells": {"Cu 3d": {"electrons_per_atom": 9.0, "centre_eV": -3.32, "lower_mark_eV": -5.8, "upper_mark_eV": -1.2}, "Zn 3d": {"electrons_per_atom": 9.9, "centre_eV": -4.85, "lower_mark_eV": -6.1, "upper_mark_eV": -2.6}, "O 2p": {"electrons_per_atom": 5.1, "centre_eV": -3.37, "lower_mark_eV": -6.2, "upper_mark_eV": -0.6}}, "states_at_the_fermi_level_per_eV_per_atom": 0.43, "mean_states_per_eV_per_atom_in_ranges_from_the_fermi_level": {"−1.5 to 0 eV": 0.74, "−0.3 to 0 eV": 0.8, "0 to 0.3 eV": 0.18, "0 to 1.5 eV": 0.29}, "shares_at_the_fermi_level_percent": {"O 2p": 62, "Cu 3d": 31, "Zn 3d": 5, "the rest": 3}, "states_at_the_fermi_level_per_eV_per_atom_of_its_element": {"Cu 3d": 0.46, "Zn 3d": 0.15, "O 2p": 0.47}}, "ground_state": {"method": "r²SCAN", "program": "our DFT code", "energy_above_hull_meV_per_atom": 85, "magnetic_order": "antiferromagnetic"}, "notes_on_the_results": {"notes": ["Within 1.5 eV of the Fermi level the density of states, per eV and atom and averaged over about 0.1 eV, is highest (0.92) at −0.40 eV. Within 1.5 eV of the Fermi level it is lowest (0.019) at +0.80 eV.", "The remaining notes are on the crystal's structure and ground state.", "The crystal lies 85 meV per atom above another structure of this formula, one from the Materials Project in space group Fd-3m."]}, "run_times": {"this_property": ["Our DFT code, r²SCAN single point with density of states (28 atoms, 7×7×7 k-mesh, 13×13×13 k-mesh for the density of states, spin-polarised): 6.0 min on 16 vCPUs (AMD EPYC)."]}}